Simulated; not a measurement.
{"material": "YS on AlGaN₂(0001)", "family": "contacts to nitride semiconductors", "design": {"semiconductor": "AlGaN2", "face": "(0001)", "contact": "YS"}, "name": "YS on AlGaN₂(0001)", "semiconductor": "AlGaN2", "semiconductor_face": "(0001)", "contact": "YS", "contact_structure": "relaxed from COD 1539528", "contact_space_group": "Fm-3m", "spin": "none, so any magnetic order is left out", "terminating_element": null, "segregated_element": null, "method": "Periodic cells of alternating semiconductor and contact, each with two interfaces and its own orientation of the contact, which takes the strain. The learned potential PET-MAD chose each cell's endings and arrangement. Our DFT code then relaxed all but the semiconductor's middle in r²SCAN (PAW, 480 eV). A barrier joins r²SCAN's Fermi level to the bulk's HSE06 band edges through the electrostatic potential in that middle, with spin–orbit coupling in the valence edge. It is the named face's, and the interface energy is the mean of that face's and the opposite one's. The interface energy is against the bulk semiconductor and the strained contact, whose strain energy is the learned potential's, at the chemical potentials given, which are in the middle of any range that is left free, and against the pure element for any added atoms. That with no reservoir has each cell at the potentials that favour it least, of those that the two crystals allow with the difference between the two mixed elements held as given. A relaxation has settled once its forces are under 0.12 eV/Å and the next step promises under 0.03 eV, or once they are under 0.35 eV/Å and two steps have gained under 0.03 eV.", "check_against_measurements": {"summary": "This method failed its comparison with measurements on such contacts. Against published electron barriers of 13 contacts on GaN and AlN, it was 1.16 eV off (root mean square), though studies of n-type and p-type layers differ by more than that among themselves. Within one study, the difference between two contacts was 1.00 eV off, which is worse than the 0.42 eV of predicting none. AlGaN₂, BN, most compounds and interface energies are unchecked. That comparison came before the search was made to favour stoichiometric faces, and a rerun of most of its cases was still worse than predicting none. The calculated gaps of GaN and AlN are 3.15 and 5.61 eV, against a measured 3.43 (Liu et al., MRS Proceedings) and 6.02 (Physical Review B 82, 075208, 2010). So these values are this method's, and aren't known to be a real contact's.", "properties": {}}, "notes": ["with one cell, the barrier is that of the arrangement found, and another search could give a different one", "across this face the ordered alloy is a stack of pure planes, and each face is tried with only three of its four endings, so which parent compound's layer the contact meets, and a surplus of up to a plane, needn't be a preference", "on this polar face the barrier is rough, as the potential's slope in the semiconductor's middle is followed in a straight line to the face", "every interface is clean and at 0 K; the search lets the outer 3 to 4 Å of each crystal mix, which for a reactive metal can take up most or all of the contact, as that may be only 11 Å thick", "the search is short and can miss the lowest arrangement, and the barriers have no image lowering or band bending", "the k-mesh is shifted to leave out the zone's centre, so states at a band's very edge aren't sampled; a negative barrier means that the Fermi level lies in the band, and its size is rough", "VASP supplied the band edges' small steps from the k-mesh to the true extrema, and the spin–orbit shift", "the two mixed elements' chemical potentials differ as the energies of formation of AlN and GaN do, or as nearly as the contact allows", "in choosing the cells, any more or less N than a stoichiometric face has was priced at whichever end of the semiconductor's range of chemical potentials favours it least", "AlGaN₂ is an ordered crystal, which stands for the alloy with equal parts", "the search could add or remove outer atoms, so the element that meets the contact needn't be the one that usually ends this face"], "electron_barrier_eV": 1.5, "hole_barrier_eV": 2.69, "hse06_band_gap_eV": 4.18, "interface_energy_J_per_m2": 0.45, "interface_energy_with_no_reservoir_J_per_m2": 0.57, "values_are": "means over the cells", "cells_without_a_result": 0, "barrier_standard_error_eV": 0.27, "barrier_standard_error_is": "from the 0.27 eV by which such a contact's cells usually scatter", "chemical_potentials_against_the_elements_eV": {"Al": -2.6, "Ga": -0.65, "N": -0.65, "Y": -2.28, "S": -2.28}, "cells": [{"contact_face": "(100)", "contact_strains_percent": [-1.4, -5.1], "area_angstrom2": 42.8, "formula": "Al20Ga24N45S15Y15", "electron_barrier_eV": 1.5, "hole_barrier_eV": 2.69, "interface_energy_J_per_m2": 0.45, "rough_electron_barrier_at_the_opposite_face_eV": 0.86, "k_mesh": [6, 4, 1], "largest_force_eV_per_angstrom": 0.099, "relaxation_settled": true, "thickest_mixed_layer_angstrom": 0.0, "contact_atoms": 30, "contact_atoms_over_3.6_angstrom_from_the_semiconductors": 18, "structure_from_the_learned_potential": {"lattice_angstrom": [[0.0, 5.448, 0.0], [-7.864, -2.724, 0.0], [1.578, 0.792, 38.083]], "species": ["Y", "Y", "Y", "S", "S", "S", "S", "S", "S", "Y", "Y", "Y", "N", "N", "N", "N", "N", "Ga", "Ga", "Ga", "Ga", "Ga", "N", "N", "N", "N", "N", "Al", "Al", "Al", "Al", "Al", "N", "N", "N", "N", "N", "Ga", "Ga", "Ga", "Ga", "Ga", "N", "N", "N", "N", "N", "Al", "Al", "Al", "Al", "Al", "N", "N", "N", "N", "N", "Ga", "Ga", "Ga", "Ga", "Ga", "N", "N", "N", "N", "N", "Al", "Al", "Al", "Al", "Al", "N", "N", "N", "N", "N", "Ga", "Ga", "Ga", "Ga", "Ga", "Al", "Al", "N", "N", "N", "N", "N", "Al", "Al", "Al", "N", "Ga", "Ga", "N", "N", "Ga", "Ga", "N", "N", "Y", "Y", "Y", "S", "S", "S", "Y", "S", "S", "Y", "Y", "S", "Y", "Y", "Y", "S", "S", "S"], "cartesian_positions_angstrom": [[-6.29, 1.249, -16.213], [-1.045, 1.25, -16.225], [-3.671, 3.975, -16.225], [-6.29, -1.477, -16.149], [-1.051, 3.975, -16.18], [-3.665, 1.252, -16.18], [-6.288, 1.173, -13.476], [-1.058, 1.25, -13.457], [-3.657, 3.974, -13.456], [-3.7, 1.245, -12.475], [-1.014, 3.97, -12.476], [-6.29, -1.622, -12.31], [-4.739, 2.67, -10.68], [-7.844, 2.669, -10.681], [-6.292, -0.127, -10.576], [-1.598, 2.823, -10.551], [-3.124, 0.1, -10.55], [-6.292, 1.717, -9.913], [-0.064, 1.792, -9.871], [-4.656, -0.932, -9.87], [-1.59, 4.631, -9.772], [-3.13, 1.908, -9.771], [-6.29, 1.8, -7.949], [-0.015, 1.803, -7.927], [-4.702, -0.92, -7.926], [-1.57, 4.557, -7.87], [-3.147, 1.833, -7.869], [-6.291, -0.011, -7.343], [-7.845, 2.722, -7.309], [-4.736, 2.722, -7.308], [-1.564, 2.729, -7.29], [-3.154, 0.005, -7.29], [-6.292, -0.002, -5.456], [-3.15, 0.002, -5.423], [-4.726, 2.724, -5.434], [0.006, 0.0, -5.434], [-1.57, 2.726, -5.423], [-7.858, -0.908, -4.752], [-4.725, -0.908, -4.752], [-6.292, 1.809, -4.753], [-1.571, 4.545, -4.75], [-3.149, 1.821, -4.75], [-7.864, -0.908, -2.798], [-4.718, -0.908, -2.798], [-6.291, 1.816, -2.798], [-1.573, 4.54, -2.798], [-3.145, 1.816, -2.798], [-6.291, 0.0, -2.226], [-3.145, 0.0, -2.226], [-4.718, 2.724, -2.226], [0.0, 0.0, -2.226], [-1.573, 2.724, -2.226], [-6.291, 0.0, -0.334], [-3.145, 0.0, -0.334], [-4.718, 2.724, -0.334], [0.0, 0.0, -0.334], [-1.573, 2.724, -0.334], [-7.864, -0.908, 0.334], [-4.718, -0.908, 0.334], [-6.291, 1.816, 0.334], [-1.573, 4.54, 0.334], [-3.145, 1.816, 0.334], [-7.864, -0.908, 2.3], [-4.718, -0.908, 2.3], [-6.291, 1.816, 2.3], [-1.573, 4.54, 2.3], [-3.145, 1.816, 2.3], [-6.291, 0.0, 2.872], [-3.145, 0.0, 2.872], [-4.718, 2.724, 2.872], [0.0, 0.0, 2.872], [-1.573, 2.724, 2.872], [-6.286, -0.001, 4.772], [-3.153, -0.001, 4.772], [-4.719, 2.727, 4.762], [0.001, 0.0, 4.787], [-1.577, 2.725, 4.787], [-7.854, -0.899, 5.412], [-4.719, -0.918, 5.433], [-6.275, 1.814, 5.42], [-1.584, 4.549, 5.413], [-3.163, 1.814, 5.42], [0.031, 5.434, 7.869], [-1.601, 2.708, 7.872], [-4.719, -0.921, 7.395], [-6.267, 1.814, 7.387], [-3.168, 1.814, 7.388], [0.017, 1.825, 7.417], [-1.59, 4.55, 7.421], [-4.718, 2.736, 8.035], [-6.24, 0.016, 7.975], [-3.2, 0.016, 7.974], [-4.719, 2.677, 9.921], [-6.308, 1.806, 10.68], [-3.134, 1.806, 10.678], [-6.262, 0.005, 9.889], [-3.18, 0.005, 9.889], [-1.589, 4.562, 10.117], [0.013, 1.837, 10.129], [-7.854, 2.726, 9.801], [-1.584, 2.725, 9.803], [-4.723, -0.99, 11.232], [-7.243, 1.99, 13.461], [-2.187, 1.988, 13.456], [-4.715, 2.336, 13.72], [-7.313, -0.73, 13.334], [-2.12, -0.73, 13.342], [-4.713, 2.068, 16.377], [-7.34, 2.01, 16.267], [-2.088, 2.009, 16.264], [-2.107, -0.714, 16.272], [-7.32, -0.713, 16.276], [-4.714, -0.649, 16.332], [-4.712, -0.68, 19.116], [-2.09, 2.036, 19.06], [-7.333, 2.036, 19.062], [-2.091, -0.688, 19.073], [-7.334, -0.687, 19.073], [-4.712, 2.045, 19.134]]}, "structure_relaxed_in_r2scan": {"lattice_angstrom": [[0.0, 5.448, 0.0], [-7.864, -2.724, 0.0], [1.572, 0.819, 38.08]], "species": ["Y", "Y", "Y", "S", "S", "S", "S", "S", "S", "Y", "Y", "Y", "N", "N", "N", "N", "N", "Ga", "Ga", "Ga", "Ga", "Ga", "N", "N", "N", "N", "N", "Al", "Al", "Al", "Al", "Al", "N", "N", "N", "N", "N", "Ga", "Ga", "Ga", "Ga", "Ga", "N", "N", "N", "N", "N", "Al", "Al", "Al", "Al", "Al", "N", "N", "N", "N", "N", "Ga", "Ga", "Ga", "Ga", "Ga", "N", "N", "N", "N", "N", "Al", "Al", "Al", "Al", "Al", "N", "N", "N", "N", "N", "Ga", "Ga", "Ga", "Ga", "Ga", "Al", "Al", "N", "N", "N", "N", "N", "Al", "Al", "Al", "N", "Ga", "Ga", "N", "N", "Ga", "Ga", "N", "N", "Y", "Y", "Y", "S", "S", "S", "Y", "S", "S", "Y", "Y", "S", "Y", "Y", "Y", "S", "S", "S"], "cartesian_positions_angstrom": [[-6.29, 1.237, -16.187], [-1.044, 1.241, -16.2], [-3.673, 3.967, -16.197], [-6.291, -1.488, -16.077], [-1.052, 3.964, -16.117], [-3.665, 1.244, -16.11], [-6.289, 1.174, -13.428], [-1.05, 1.248, -13.42], [-3.665, 3.972, -13.416], [-3.693, 1.238, -12.514], [-1.022, 3.962, -12.514], [-6.29, -1.604, -12.365], [-4.736, 2.677, -10.638], [-7.846, 2.676, -10.638], [-6.291, -0.125, -10.54], [-1.586, 2.824, -10.528], [-3.131, 0.1, -10.528], [-6.291, 1.722, -9.93], [-0.058, 1.791, -9.881], [-4.66, -0.932, -9.881], [-1.588, 4.628, -9.786], [-3.13, 1.904, -9.787], [-6.291, 1.803, -7.929], [-0.016, 1.806, -7.905], [-4.702, -0.918, -7.906], [-1.571, 4.559, -7.858], [-3.148, 1.835, -7.858], [-6.291, -0.01, -7.351], [-7.846, 2.723, -7.315], [-4.736, 2.723, -7.315], [-1.565, 2.731, -7.299], [-3.153, 0.007, -7.299], [-6.291, -0.003, -5.445], [-3.149, 0.003, -5.414], [-4.724, 2.724, -5.424], [0.006, -0.0, -5.424], [-1.569, 2.727, -5.414], [-7.858, -0.908, -4.758], [-4.724, -0.908, -4.758], [-6.291, 1.808, -4.758], [-1.57, 4.545, -4.755], [-3.148, 1.821, -4.755], [-7.864, -0.908, -2.798], [-4.718, -0.908, -2.798], [-6.291, 1.816, -2.798], [-1.573, 4.54, -2.798], [-3.145, 1.816, -2.798], [-6.291, 0.0, -2.226], [-3.145, 0.0, -2.226], [-4.718, 2.724, -2.226], [0.0, 0.0, -2.226], [-1.573, 2.724, -2.226], [-6.291, 0.0, -0.334], [-3.145, 0.0, -0.334], [-4.718, 2.724, -0.334], [0.0, 0.0, -0.334], [-1.573, 2.724, -0.334], [-7.864, -0.908, 0.334], [-4.718, -0.908, 0.334], [-6.291, 1.816, 0.334], [-1.573, 4.54, 0.334], [-3.145, 1.816, 0.334], [-7.864, -0.908, 2.3], [-4.718, -0.908, 2.3], [-6.291, 1.816, 2.3], [-1.573, 4.54, 2.3], [-3.145, 1.816, 2.3], [-6.291, 0.0, 2.872], [-3.145, 0.0, 2.872], [-4.718, 2.724, 2.872], [0.0, 0.0, 2.872], [-1.573, 2.724, 2.872], [-6.284, -0.002, 4.759], [-3.151, -0.002, 4.759], [-4.718, 2.723, 4.756], [0.002, -0.004, 4.771], [-1.574, 2.72, 4.771], [-7.851, -0.904, 5.42], [-4.718, -0.918, 5.439], [-6.277, 1.809, 5.43], [-1.584, 4.544, 5.421], [-3.158, 1.809, 5.43], [0.022, 5.429, 7.896], [-1.593, 2.704, 7.896], [-4.718, -0.92, 7.389], [-6.272, 1.806, 7.384], [-3.164, 1.806, 7.384], [0.018, 1.817, 7.394], [-1.59, 4.541, 7.395], [-4.717, 2.726, 8.044], [-6.248, 0.007, 8.004], [-3.188, 0.007, 8.003], [-4.716, 2.668, 9.899], [-6.308, 1.802, 10.714], [-3.125, 1.801, 10.715], [-6.266, -0.01, 9.898], [-3.169, -0.011, 9.898], [-1.581, 4.546, 10.214], [0.01, 1.822, 10.222], [-7.865, 2.723, 9.797], [-1.568, 2.722, 9.797], [-4.718, -1.024, 11.24], [-7.241, 2.03, 13.497], [-2.193, 2.028, 13.498], [-4.717, 2.327, 13.74], [-7.319, -0.686, 13.328], [-2.117, -0.688, 13.342], [-4.717, 2.084, 16.383], [-7.346, 2.04, 16.291], [-2.087, 2.035, 16.294], [-2.114, -0.689, 16.305], [-7.318, -0.683, 16.3], [-4.717, -0.639, 16.363], [-4.718, -0.662, 19.158], [-2.102, 2.05, 19.109], [-7.333, 2.047, 19.104], [-2.1, -0.674, 19.101], [-7.337, -0.675, 19.094], [-4.718, 2.061, 19.153]]}}], "notes_on_the_results": {"notes": ["the search could add or remove atoms at the chemical potentials given, as if from a reservoir, and the interface energy includes what that gained; had the two crystals been their only source, with pure elements left over or the alloy's proportions shifted, the same cells would give 0.57 J/m², or less if those elements reacted in turn"]}, "run_times": ["structure search with the learned potential PET-MAD, 3 runs (119 to 159 atoms): 543 to 705 s each on 16 vCPUs (AMD EPYC).", "r²SCAN relaxation in our DFT code (119 atoms): 153 s on 16 vCPUs (Intel Xeon).", "r²SCAN single point in our DFT code (119 atoms): 474 s on 16 vCPUs (Intel Xeon)."]}